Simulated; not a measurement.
{"formula": "CuGaO2", "space_group": "R-3m", "property": "the optical frequencies, with the atoms that move in each", "method": {"name": "lattice dynamics at Γ, starting from the crystal as relaxed in r²SCAN+D4", "program": "our DFT code", "run_in": "r²SCAN+D4", "as_run": ["Our DFT code calculated the vibrations at Γ from displacements in r²SCAN+D4, for the relaxed crystal."], "in_general": "The harmonic frequencies at the zone centre of the primitive cell are calculated in the ground state's own method and magnetic order, for a metal or an insulator. They leave out the longitudinal shift, anharmonicity and the rest of the zone, so they can't show that a crystal is stable. Against 15 or more crystals' measurements, r²SCAN's and HSE06's highest frequency was typically 2 or 3% off, more if soft. Our DFT code gives the force constants, or VASP the forces on displaced atoms, from which our own scripts take them. The scripts impose the crystal's symmetry and the acoustic sum rule, and find the modes."}, "notes": ["Our DFT code calculated the vibrations at Γ from displacements in r²SCAN+D4, for the relaxed crystal."], "structure": {"cell": {"a": 2.954, "c": 17.12}, "sites": [["Cu", "3a", 0, 0, 0], ["Ga", "3b", 0, 0, 0.5], ["O", "6c", 0, 0, 0.1078]], "relaxed_in": "r²SCAN+D4", "starting_structure": "a calculated one from the Materials Project"}, "values": {"lowest_optical_vibration_at_Γ_in_cm⁻¹": 133, "highest_vibration_at_Γ_without_the_longitudinal_shift_in_cm⁻¹": 734}, "notes_on_the_results": {"notes": ["Optical vibrations at Γ in cm⁻¹, each with the element that has the largest share of its kinetic energy: 133 (×2, 60% Cu), 353 (52% Ga), 374 (×2, 100% O), 393 (×2, 75% O), 630 (80% O), 734 (100% O). In a polar crystal these are the transverse frequencies.", "Each element's frequency in cm⁻¹, if one of its atoms moved in every primitive cell, all in step, with the other atoms held, as a root mean square over sites and directions: Cu 217, Ga 240 and O 478. That leaves out the forces between an atom and its own copies, the nearest 3.0 Å away, so an atom that moved alone could be far faster. The root mean square of all the frequencies at Γ, with the three acoustic ones as zero, is 375 cm⁻¹."]}, "run_times": {"this_calculation": ["Our DFT code, r²SCAN+D4 finite-difference Γ-point phonons with their ground state (4 atoms, 432 k-points): 99 s on 4 vCPUs (Intel Xeon)."]}}